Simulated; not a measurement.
{"formula": "KSn2(AsO4)3", "space_group": "R-3c", "property": "spin–orbit splittings at the band edges", "method": {"name": "r²SCAN with spin–orbit coupling", "program": "dft", "known_error": "In our tests on 11 semiconductors with no atom heavier than tellurium, r²SCAN's split-off energies were typically 5% under the measured ones (in Carrier and Wei, arXiv:cond-mat/0403409), while its gaps are usually too narrow, and its spin splittings have had only one test against measurement (Sakano et al., arXiv:1205.3005)."}, "notes": ["The bands, and so the gap, were made self-consistent with spin–orbit coupling, with no atom moved.", "The crystal has an inversion, which with time reversal keeps every level twofold, so no band's spins are split.", "The remaining notes are on the crystal's structure and ground state.", "The gap in r²SCAN is typically 20 to 30% too narrow, by our tests."], "caution": "The crystal's structure or ground state is in some doubt; see the notes after the results.", "values": {"r²SCAN_gap_without_the_coupling_eV": 3.0, "r²SCAN_gap_with_the_coupling_eV": 3.0, "valence_top_at": "Γ", "conduction_bottom_at": "Γ", "valence_spin_splitting_meV": 0, "valence_spin_splitting_coefficient_α_eV_Å": 0, "conduction_spin_splitting_meV": 0, "conduction_spin_splitting_coefficient_α_eV_Å": 0}, "structure": {"cell": {"a": 8.87, "c": 24.298}, "sites": [["K", "6b", 0, 0, 0], ["Sn", "12c", 0, 0, 0.1491], ["As", "18e", 0.2828, 0, 0.25], ["O", "36f", 0.0323, 0.1895, 0.905], ["O", "36f", 0.0637, 0.2157, 0.1945]], "relaxed_in": "r²SCAN", "starting_structure": "a calculated one from the Materials Cloud three-dimensional crystals database, as copied in the data set Massive Atomic Diversity"}, "ground_state": {"method": "r²SCAN", "program": "dft", "energy_above_hull_meV_per_atom": 13, "magnetic_order": "none"}, "notes_on_the_results": {"notes": ["Without the coupling, neither edge is a threefold level that lies clear of the other bands, so no split-off energy is given.", "The remaining notes are on the crystal's structure and ground state.", "The crystal lies 13 meV per atom above another structure of this formula, one built by analogy with a form of KSn₂P₃O₁₂, in space group R-3."]}, "run_times": {"this_property": ["r²SCAN+SOC single point with band energies (36 atoms, 16 k-points, with a search for the band edges over many further k-points): 23 s on 16 vCPUs (AMD EPYC)."]}}